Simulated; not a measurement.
{"formula": "NaYbSe2", "space_group": "P6_3/mmc", "property": "Bader charges", "method": {"name": "r²SCAN+rVV10, with Bader's analysis of the density", "program": "our DFT code", "known_error": "In our tests on over 100 crystals, our DFT code's and VASP's mean charges of an element differed by 0.01 e in the median, and by about 0.3 e at most, in perchlorates, where our DFT code's match a calculation with all the electrons."}, "notes": ["A Bader charge is not an oxidation state: in a salt it's usually smaller, and in an alloy it also counts how the atoms share the space.", "Our own script averages the atoms' charges, and gives any maximum of the density on a bond between two like atoms of a non-metal or metalloid to those atoms.", "Electrons between the atoms, as in an electride, count as an atom's unless the density has a maximum there.", "The values leave out spin–orbit coupling.", "The remaining notes are on the crystal's structure and ground state.", "r²SCAN binds trivalent Yb too weakly, by about 0.6 eV for each Yb atom beyond its usual error, and divalent YbCl₂ by 0.4, in our tests against measurement. It also puts Yb's filled 4f levels too high, which narrows the gap of a compound of divalent Yb or closes it.", "r²SCAN+rVV10 can give a metal moments that are too large, or that the real one lacks, and can choose the wrong order."], "caution": "The crystal's structure or ground state is in some doubt; see the notes after the results.", "structure": {"cell": {"a": 4.09, "c": 13.778}, "sites": [["Na", "2c", "1/3", "2/3", 0.25], ["Yb", "2a", 0, 0, 0], ["Se", "4f", "1/3", "2/3", 0.6128]], "relaxed_in": "r²SCAN+rVV10", "starting_structure": "a guess, made by putting other elements into another crystal's structure, and relaxing or resizing it with learned potentials"}, "values": {"mean_charges_e": {"Na": 0.86, "Yb": 1.76, "Se": -1.31}, "mean_basin_volumes_Å3": {"Na": 9.9, "Yb": 15.1, "Se": 37.4}}, "ground_state": {"method": "r²SCAN+rVV10", "program": "our DFT code", "energy_above_hull_meV_per_atom": 32, "magnetic_order": "antiferromagnetic"}, "notes_on_the_results": {"notes": ["The remaining notes are on the crystal's structure and ground state.", "Another structure of this formula, a measured one (COD 8100306) in space group R-3m, lies 21 meV per atom below the crystal.", "With an open 4f shell on Yb, the crystal may really have a gap: in our tests r²SCAN left none in NaYbS₂, to which HSE06 gave 2.2 eV."]}, "run_times": {"this_property": ["Our DFT code, r²SCAN+rVV10 single point with Bader charges (16 atoms, 288 k-points, spin-polarised): 3.4 min on 16 vCPUs (Intel Xeon)."]}}